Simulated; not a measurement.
{"material": "amorphous Mo₅₈Ta₄₂", "family": "amorphous metals", "design": {"base": "Mo", "second": "Ta", "second_percent": 42, "third": null, "third_percent": 0, "fourth": null, "fourth_percent": 0}, "nominal_atomic_percent": {"Mo": 58.0, "Ta": 42.0}, "method": "One cell of this glass, which learned potentials quenched from the melt and DFT then relaxed. One cell's values scatter about the glass's. So fast a quench leaves more disorder than a real glass has, and the composition may really crystallise or unmix. VASP then calculated the cells in r²SCAN at one k-point, without spin. A cell counts as relaxed if no force is over 0.15 eV/Å. For the moduli, our DFT code relaxed the atoms of this cell further, to a tolerance of 0.01 eV/Å, in r²SCAN at one k-point, at VASP's volume and with spin treated as in VASP. No atom moved by more than 0.02 Å. Our DFT code then relaxed the atoms again under each of six strains, at ±1%. A cell gives no moduli if an atom then moves by over 0.15 Å. One k-point is coarse for a metal, so a finer mesh could move the moduli either way. The moduli are Voigt's averages, an upper bound. Neighbours are counted within the mean of their solid-angle shells, and their means are over the atoms. The mean bond length averages each kind of bond's median. The formation energy is from the elements' crystals and molecules, whose runs had their own cutoff and k-meshes, with no correction.", "check_against_measurements": {"summary": "Against measurements on amorphous metals, this method's mean error, and its root-mean-square error in a change, were: density 3% high and 9% (31 cases); Young's modulus 9% low and 17% (58 cases, and 2 with no value). Over amorphous materials of all sorts, they were 1% high and 2% for 50 bond lengths, and 1% high and 13% for 53 coordination numbers. No formation energy or thermal conductivity was compared. Magnetisations were compared almost only for alloys rich in Fe, Co and Ni. The spins start parallel, so a dilute alloy can keep a moment here and really be no ferromagnet, as Co₄₅Y₅₅ did, with 0.12 T. Moduli for which DFT relaxed the atoms under strain, as here, weren't compared with measurements. In those that were, a learned potential proposed how the atoms shift, which relaxes them less fully, and so gives stiffer values. So this record's method is probably further below measured moduli, on average, than that comparison shows.", "properties": {"density": {"bar": "missed, with an error in a change of 9%, against a bar of 5.5% and 80% for predicting no change", "least_change_taken_as_resolved": "10%"}, "Young's modulus": {"bar": "unchecked", "least_change_taken_as_resolved": "22%"}}}, "atoms_in_the_cell": {"Mo": 58, "Ta": 42}, "density_g_per_cm3": 12.73, "youngs_modulus_gpa": 142.031, "mean_coordination": 12.96, "mean_bond_length_angstrom": 2.944, "formation_energy_ev_per_atom": 0.192, "bulk_modulus_gpa": 215.232, "shear_modulus_gpa": 51.09, "failures": [], "structure_from_the_learned_potential": {"cubic_cell_side_angstrom": 11.959, "positions_angstrom": {"Mo": [[3.948, 6.992, 7.346], [3.627, 9.348, 3.375], [10.426, 4.287, 5.596], [9.659, 8.821, 10.933], [11.273, 8.273, 2.62], [0.093, 10.613, 6.063], [11.627, 10.824, 10.62], [3.437, 11.229, 1.459], [9.191, 11.53, 10.141], [10.798, 1.572, 10.726], [6.72, 5.547, 0.22], [3.135, 7.084, 4.898], [7.886, 9.11, 6.725], [5.878, 4.493, 2.404], [8.262, 6.466, 5.79], [1.996, 7.096, 2.116], [3.252, 9.813, 6.349], [10.104, 9.928, 8.13], [1.279, 4.478, 6.163], [7.188, 1.209, 5.07], [4.042, 4.309, 6.686], [8.092, 6.62, 10.182], [7.329, 6.714, 2.968], [5.22, 2.313, 8.944], [11.006, 10.832, 3.735], [1.786, 6.16, 11.277], [11.013, 2.59, 1.167], [9.459, 7.545, 8.258], [5.414, 7.37, 10.036], [0.005, 8.243, 0.095], [1.188, 10.163, 1.782], [7.978, 11.51, 2.883], [0.657, 1.066, 2.775], [0.377, 3.716, 10.91], [9.064, 4.824, 7.974], [5.319, 9.63, 7.897], [0.195, 8.043, 9.405], [1.366, 7.778, 6.86], [10.933, 6.039, 10.205], [4.829, 6.993, 2.594], [9.079, 9.12, 1.671], [5.628, 5.566, 5.051], [7.771, 10.592, 0.11], [7.964, 3.989, 4.421], [2.921, 3.361, 11.035], [4.987, 10.103, 11.095], [1.608, 3.87, 1.495], [6.635, 6.735, 7.738], [3.641, 11.496, 8.715], [11.344, 6.131, 7.24], [9.278, 11.344, 5.586], [1.251, 8.978, 4.315], [6.059, 9.641, 2.481], [4.83, 0.344, 3.614], [1.598, 5.498, 8.747], [1.661, 0.605, 6.936], [11.705, 1.402, 5.32], [8.796, 4.066, 1.878]], "Ta": [[9.817, 6.215, 3.599], [3.893, 0.917, 11.039], [2.174, 11.546, 4.353], [10.608, 11.465, 1.083], [7.57, 11.95, 7.583], [9.267, 2.162, 6.482], [8.519, 1.361, 0.376], [9.696, 1.587, 3.438], [0.57, 6.32, 4.313], [11.583, 5.509, 1.217], [5.837, 0.19, 0.97], [3.057, 8.363, 9.353], [1.08, 10.301, 8.388], [6.711, 3.372, 6.924], [3.137, 4.749, 3.564], [3.821, 2.262, 1.859], [1.286, 0.989, 9.624], [6.117, 2.913, 11.752], [10.772, 0.446, 8.066], [5.699, 8.107, 5.202], [3.98, 5.256, 0.653], [4.054, 5.186, 9.459], [7.423, 9.322, 9.451], [2.198, 10.448, 11.006], [6.192, 10.695, 5.208], [6.717, 4.549, 9.505], [8.407, 8.98, 4.155], [6.888, 2.101, 2.54], [3.549, 8.409, 0.531], [4.582, 0.966, 6.539], [9.366, 4.105, 11.108], [6.464, 0.165, 10.141], [11.37, 3.284, 8.344], [9.263, 6.632, 0.693], [8.383, 2.185, 9.283], [1.287, 1.042, 0.328], [11.881, 3.691, 3.558], [10.662, 8.366, 5.68], [2.438, 2.341, 4.857], [6.767, 8.137, 0.335], [5.153, 2.964, 4.503], [2.602, 2.843, 8.18]]}}, "structure_relaxed_by_dft": {"cubic_cell_side_angstrom": 11.975, "positions_angstrom": {"Mo": [[3.976, 6.938, 7.401], [3.607, 9.387, 3.333], [10.561, 4.765, 5.965], [9.706, 8.825, 10.898], [11.236, 8.132, 2.661], [0.128, 10.594, 5.994], [11.599, 10.848, 10.618], [3.385, 11.223, 1.418], [9.18, 11.556, 10.085], [10.8, 1.601, 10.693], [6.635, 5.576, 0.146], [3.105, 7.147, 4.924], [7.946, 9.14, 6.681], [5.922, 4.49, 2.396], [8.172, 6.469, 5.731], [1.948, 7.121, 2.115], [3.265, 9.87, 6.373], [10.162, 9.932, 8.052], [1.532, 4.542, 6.315], [7.244, 1.194, 5.075], [4.208, 4.292, 6.809], [8.146, 6.702, 10.2], [7.266, 6.718, 2.964], [5.277, 2.319, 8.934], [10.999, 10.796, 3.682], [1.72, 6.111, 11.364], [10.956, 2.567, 1.168], [9.475, 7.528, 8.194], [5.529, 7.461, 9.949], [11.96, 8.231, 0.215], [1.124, 10.204, 1.721], [7.898, 11.471, 2.837], [0.629, 1.099, 2.767], [0.376, 3.752, 11.005], [9.056, 4.854, 8.211], [5.349, 9.669, 7.841], [0.214, 8.086, 9.522], [1.447, 7.93, 6.823], [10.96, 6.084, 10.328], [4.799, 7.03, 2.555], [9.197, 9.131, 1.562], [5.647, 5.563, 5.031], [7.756, 10.592, 0.096], [8.066, 3.922, 4.316], [2.886, 3.324, 11.181], [4.973, 10.147, 11.065], [1.515, 3.834, 1.713], [6.627, 6.735, 7.718], [3.637, 11.49, 8.701], [11.623, 6.254, 7.577], [9.359, 11.358, 5.545], [1.218, 8.964, 4.221], [6.078, 9.667, 2.526], [4.833, 0.337, 3.674], [1.754, 5.538, 8.805], [1.717, 0.606, 6.961], [11.748, 1.303, 5.278], [8.732, 3.999, 1.824]], "Ta": [[9.758, 6.124, 3.613], [3.868, 0.913, 11.023], [2.274, 11.617, 4.379], [10.584, 11.534, 1.04], [7.665, 0.038, 7.508], [9.435, 2.337, 6.279], [8.458, 1.367, 0.272], [9.626, 1.413, 3.332], [0.616, 6.113, 4.267], [11.487, 5.408, 1.341], [5.771, 0.182, 0.936], [3.093, 8.393, 9.293], [1.042, 10.306, 8.364], [6.854, 3.417, 6.841], [3.22, 4.773, 3.612], [3.782, 2.245, 1.886], [1.287, 0.972, 9.602], [6.013, 2.932, 11.728], [10.776, 0.469, 7.986], [5.663, 8.113, 5.197], [3.883, 5.203, 0.765], [4.131, 5.203, 9.739], [7.457, 9.381, 9.425], [2.141, 10.412, 10.993], [6.253, 10.675, 5.204], [6.739, 4.588, 9.456], [8.455, 8.951, 4.085], [6.843, 2.061, 2.495], [3.517, 8.348, 0.435], [4.62, 0.968, 6.558], [9.368, 4.108, 11.144], [6.472, 0.19, 10.085], [11.399, 3.324, 8.452], [9.208, 6.607, 0.726], [8.439, 2.229, 9.193], [1.265, 1.062, 0.327], [11.341, 3.586, 3.777], [10.7, 8.193, 5.65], [2.348, 2.451, 4.862], [6.728, 8.151, 0.346], [5.178, 2.949, 4.527], [2.696, 2.84, 8.236]]}}, "run_times": ["tight r²SCAN relaxation in our DFT code, 6 runs (100 atoms): 59 to 89 s each on 16 vCPUs (AMD EPYC, Intel Xeon).", "r²SCAN relaxations in our DFT code at a strain of each sign, 36 runs (100 atoms): 100 to 295 s each on 16 vCPUs (AMD EPYC, Intel Xeon)."]}